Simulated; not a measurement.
{"material": "amorphous As₃₆Se₆₄", "nominal_atomic_percent": {"As": 36.0, "Se": 64.0}, "how_its_cells_were_made": "A learned potential (a NEP) cooled 6 melts of about 100 atoms (starting temperature 1200 K) at 0.7 K/ps, under 0.3 GPa, and another, PET-MAD, annealed them. VASP, in r²SCAN+rVV10 without spin, then relaxed each glass's atoms and volume at 0 K. The melts were cooled under a load, which was chosen to bring six trial glasses near their measured densities. So fast a quench leaves more disorder than a real glass has, and the composition may really crystallise or unmix.", "cells": 6, "density": {"method": "The volume that VASP's r²SCAN+rVV10 gave after the learned potential's quench.", "known_error": "It was about 4% under the measured density in 32 chalcogenide glasses and films.", "g_per_cm3": 4.37}, "thermal_conductivity": {"method": "Calculated by the harmonic theory of Allen and Feldman, in r²SCAN+rVV10 without spin, by our plane-wave PAW DFT code. That relaxed each cell's atoms again at its volume, to 0.003 eV/Å, and found its force constants by perturbation theory, at 300 eV and Γ. They were interpolated to 4×4×4 wavevectors, with the long-ranged forces of the Born charges. A mode's diffusivity sums its couplings to the others by the heat flux, and we gave that sum's delta function a Gaussian's standard deviation of 0.37 to 0.38 meV, which is four spacings of the lower half of the modes. The modes have Bose–Einstein statistics, and the structure is frozen at every temperature. Anharmonicity, the long free paths of sound waves, any electrons' heat and a film's interfaces are left out.", "known_error": "It usually reads low, and it failed its check on changes. For about 35 chalcogenide glasses and films at room temperature, it gave a median of about 0.75 of the measured value, and 0.6 to 1.15 for eight in ten. Most bulk selenides read about 0.7, as did Ge₂Sb₂Te₅, the best-measured film, while one laboratory's films and two Te-rich glasses mostly read high. It followed the changes among bulk Ge–Ga–Se glasses, but among like tellurides it did worse than assuming none. Other temperatures are unchecked, and many such glasses soften or crystallise below 600 K.", "numerical_tests": "In tests on about ten chalcogenide cells, another k-point moved the value at 300 K by up to 4%, and the recommended 500 eV by about 1% at most. Leaving out the Born charges' forces lowered it by 2 to 6%. VASP's force constants, with our own sum, gave 7% more in one cell. Twice the atoms moved GeSe₂'s by −1 ± 3%.", "cautions": ["Some of these results are doubtful; see the notes after them."], "at_300_k_w_per_m_k": 0.15, "its_standard_error_over_the_cells": 0.004, "by_cell_at_300_k_w_per_m_k": {"1": 0.146, "2": 0.149, "3": 0.167, "4": 0.149, "5": 0.153, "6": 0.135}, "thermal_diffusivity_at_300_k_mm2_per_s": 0.112, "by_temperature_w_per_m_k": {"100 K": 0.134, "150 K": 0.143, "200 K": 0.147, "250 K": 0.149, "300 K": 0.15, "400 K": 0.151, "500 K": 0.152, "600 K": 0.152}, "notes_on_the_results": {"cautions": ["In cell 6, some interpolated modes away from Γ are imaginary, and are left out."]}}, "minimum_thermal_conductivity": {"method": "Cahill and Pohl's formula, for comparison, with the speeds of sound from Voigt's averages of VASP's r²SCAN+rVV10 elastic constants. For those a learned potential proposed how the ions follow a strain.", "known_error": "It reads high. For about 35 chalcogenides, the value at 300 K was a median 1.3 times the measured one, and 1.1 to 2.1 for eight in ten. Such cells' Young's moduli average about 14% under the measured ones, so the speeds are probably a little low.", "longitudinal_and_transverse_speeds_km_per_s": [2.1, 1.09], "at_300_k_w_per_m_k": 0.25, "at_high_temperature_w_per_m_k": 0.25}, "thermodynamics": {"method": "Our harmonic sums over the same r²SCAN+rVV10 modes of our DFT code, at constant volume.", "known_error": "They weren't checked against measurements. They leave out anharmonicity, expansion, the glass transition and the configurational entropy.", "heat_capacity_j_per_g_k": {"100 K": 0.226, "150 K": 0.268, "200 K": 0.289, "250 K": 0.3, "300 K": 0.306, "400 K": 0.313, "500 K": 0.316, "600 K": 0.318}, "vibrational_entropy_at_300_k_j_per_k_and_mole_of_atoms": 42.4, "zero_point_energy_mev_per_atom": 25.9}, "vibrations": {"method": "Our sums over the same harmonic r²SCAN+rVV10 modes and Allen–Feldman diffusivities of our DFT code, with the cells pooled. A participation ratio is 1 where all atoms share a mode's energy equally.", "known_error": "They weren't checked against measurements. In four cells of various glasses, VASP's wavenumbers agreed within about 5 cm⁻¹ (root mean square). So small a cell describes the lowest band poorly, and overstates a localised mode's participation ratio.", "columns": ["per cent of the modes", "their mean diffusivity in mm²/s", "per cent of the conductivity at 300 K", "their mean participation ratio at Γ", "per cent of the infrared intensity at Γ, by the Born charges of every cell"], "by_wavenumber_per_cm": {"0 to 20": [3.5, 0.391, 12.9, 0.45, 0.2], "20 to 40": [10.0, 0.261, 24.5, 0.48, 0.7], "40 to 60": [11.1, 0.194, 20.1, 0.47, 1.3], "60 to 80": [10.3, 0.141, 13.6, 0.45, 1.9], "80 to 100": [9.4, 0.106, 9.2, 0.39, 2.4], "100 to 120": [8.4, 0.078, 6.0, 0.37, 2.7], "120 to 140": [6.1, 0.041, 2.3, 0.25, 2.2], "140 to 160": [1.9, 0.014, 0.2, 0.13, 0.5], "160 to 180": [0.3, 0.011, 0.0, 0.04, 1.8], "180 to 200": [1.9, 0.019, 0.3, 0.08, 13.4], "200 to 220": [6.3, 0.04, 2.1, 0.17, 30.4], "220 to 240": [10.2, 0.044, 3.8, 0.26, 22.6], "240 to 260": [10.5, 0.033, 2.9, 0.24, 10.5], "260 to 280": [8.6, 0.028, 1.9, 0.19, 7.3], "280 to 300": [1.5, 0.011, 0.1, 0.09, 2.1]}}, "dielectric_response": {"method": "Perturbation theory in r²SCAN+rVV10 by our DFT code, on one shifted k-point, with the ions' part from the harmonic modes at Γ. One soft mode can dominate that part in a cell, so these are medians over every cell.", "known_error": "These weren't checked against measurements, and defect levels in a quenched cell's gap can inflate them. In 99 chalcogenide cells the electronic constant was a median 6% above that of a method in VASP, and the static one 9%.", "electronic_dielectric_constant": 7.88, "static_dielectric_constant": 10.6, "mean_born_charges_e": {"As": 1.67, "Se": -0.94}}, "run_times": ["r²SCAN+rVV10 relaxation, perturbation theory with a field and Allen–Feldman sums in our DFT code, 6 runs (100 atoms): 1,012 to 1,183 s each on 16 vCPUs (AMD EPYC)."]}